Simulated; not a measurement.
{"formula": "Ca2MnWO6", "space_group": "P2_1/c", "property": "dielectric response", "method": {"name": "r²SCAN+U (U = 1.7 eV on Mn and 3 eV on W) finite displacements for the vibrations and the Born charges, by forces and Berry phases, and HSE06 perturbation theory for the electronic permittivity, at 0 K, in its magnetic order", "program": "dft", "known_error": "In our tests of this method on magnetic insulators in which HSE06 gave a value, most of them with a U, the electronic permittivity was typically 5% from the measured one (12 crystals, whose mean errors reached 10%), and the static one typically 7% (15, many measured at room temperature, whose mean errors reached 21%)."}, "notes": ["The indices and the reflectance, at normal incidence, hold well below the gap and above the vibrations, and the polarisability is by Clausius and Mossotti's relation. A single permittivity is a mean over directions, and the single index and the reflectance follow from the mean electronic permittivity. The principal indices are listed lowest first, and the birefringence is their spread.", "Tensors have x along a and y in the plane of a and b, and a Born tensor is that of the atom at its site's listed position, with a row for each direction of the field. An element's sites are numbered in the structure's order.", "The listed frequencies are harmonic, at Γ and transverse, with each degenerate set given once. Stability away from Γ wasn't calculated.", "The values leave out spin–orbit coupling.", "The remaining notes are on the crystal's structure and ground state.", "In our tests on oxides of divalent Mn or Ni, the gap in r²SCAN with a U was mostly too narrow, by up to 1.8 eV.", "r²SCAN+U can choose the wrong magnetic order, or give one to a crystal that really has none."], "caution": "Some of these results are doubtful; see the notes after them.", "structure": {"cell": {"a": 5.446, "b": 5.668, "c": 9.487, "beta": 124.69}, "sites": [["Ca", "4e", 0.2319, 0.0572, 0.7468], ["Mn", "2a", 0, 0, 0], ["W", "2d", 0.5, 0, 0.5], ["O", "4e", 0.1656, 0.1862, 0.4521], ["O", "4e", 0.2611, 0.7186, 0.4415], ["O", "4e", 0.3673, 0.0386, 0.2651]], "relaxed_in": "r²SCAN+U (U = 1.7 eV on Mn and 3 eV on W)", "starting_structure": "a calculated one from the Materials Project"}, "values": {"static_permittivity": 25.2, "electronic_permittivity": 4.39, "ionic_permittivity": 20.8, "refractive_index": 2.09, "principal_refractive_indices": [2.077, 2.101, 2.107], "birefringence": 0.03, "reflectance_below_the_gap": 0.125, "electronic_polarisability_Å3_per_formula_unit": 15.2, "static_permittivity_tensor": [[22.9, 0, -0.6], [0, 23.0, 0], [-0.6, 0, 29.7]], "electronic_permittivity_tensor": [[4.36, 0, 0.05], [0, 4.44, 0], [0.05, 0, 4.36]], "born_charges_e": [{"site": "Ca", "mean": 2.46, "tensor": [[2.51, 0.11, 0.13], [0.19, 2.48, 0.09], [-0.06, 0.23, 2.4]]}, {"site": "Mn", "mean": 2.8, "tensor": [[2.72, 0.31, -0.43], [-0.29, 2.91, 0.04], [0.42, 0.18, 2.77]]}, {"site": "W", "mean": 7.61, "tensor": [[7.6, 0.27, 0.2], [0.09, 7.66, -0.13], [0.02, -0.05, 7.57]]}, {"site": "O1", "mean": -2.53, "tensor": [[-3.23, 1.11, -0.28], [1.06, -2.59, 0.2], [-0.33, 0.17, -1.77]]}, {"site": "O2", "mean": -2.58, "tensor": [[-2.47, -1.1, -0.3], [-1.14, -3.45, -0.48], [-0.33, -0.5, -1.82]]}, {"site": "O3", "mean": -2.56, "tensor": [[-1.97, 0, 0.57], [0.12, -1.72, 0.28], [0.5, 0.26, -3.98]]}], "infrared_active_frequencies_cm-1": [81, 97, 126, 136, 142, 148, 159, 183, 191, 198, 200, 204, 212, 230, 237, 264, 274, 288, 302, 307, 326, 328, 345, 354, 402, 424, 451, 558, 564, 576, 585, 591, 606], "permittivity_that_each_adds": [0.08, 0.93, 0.01, 0.51, 2.12, 1.84, 0.55, 1.12, 3.26, 0.55, 0.03, 1.72, 0.0, 1.08, 0.05, 0.21, 0.17, 0.33, 0.14, 0.9, 0.84, 0.66, 0.66, 1.36, 0.16, 0.03, 0.03, 0.16, 0.54, 0.43, 0.01, 0.37, 0.0], "other_optical_frequencies_cm-1": [149, 159, 161, 186, 199, 218, 218, 258, 258, 260, 293, 316, 408, 427, 451, 464, 467, 481, 570, 581, 585, 698, 793, 799], "highest_polar_longitudinal_frequency_cm-1": 746}, "ground_state": {"method": "r²SCAN+U", "program": "dft", "energy_above_hull_meV_per_atom": 0, "magnetic_order": "antiferromagnetic"}, "notes_on_the_results": {"notes": ["Perturbation theory here doesn't take r²SCAN with spin, so the electronic permittivity is HSE06's, on the same structure. The field's k-mesh was a little too coarse. So HSE06's response is corrected by half of the change that PBEsol+U shows from that mesh to a converged one, since HSE06's electronic permittivity changed by about that share in our tests. Uncorrected, the mean electronic permittivity is 4.37.", "Of the 20.8 that the ions add to the mean permittivity, 3.26 comes from the vibration at 191 cm⁻¹ (kinetic energy 41% O, 25% Ca, 24% Mn and 11% W), 2.12 from that at 142 cm⁻¹ (44% Ca, 28% Mn and 25% O) and 1.84 from that at 148 cm⁻¹ (39% Ca, 33% Mn, 17% O and 10% W). The lowest vibration that adds 0.1 or more is at 97 cm⁻¹ (65% W and 19% O), and adds 0.93. The polar vibrations' mean frequency, weighted by what each adds and taken over inverse squares, is 187 cm⁻¹.", "The lowest optical vibration's kinetic energy is 60% W, 21% O and 16% Ca, and the highest one's 100% O.", "The structure's symmetry forbids piezoelectricity.", "For comparison, the crystal was relaxed again and calculated wholly in PBEsol, with a U of 3.9 eV on Mn and 6.2 eV on W. Its volume there is 0.6% smaller. That gives a mean electronic permittivity of 4.92 and a static one of 26.8, with the lowest vibration at 76 cm⁻¹. That relaxation, and any run in PBEsol with phonons or Berry phases, count in this record's times, but not in its values.", "The remaining notes are on the crystal's structure and ground state.", "Learned potentials relaxed some other structures of this formula and put them higher, and DFT didn't calculate them, so one may still be lower."]}, "run_times": {"this_property": ["r²SCAN+U finite-difference Γ-point phonons with their ground state (40 atoms, 32 k-points, spin-polarised): 65 min on 16 vCPUs (AMD EPYC).", "r²SCAN+U single point with Berry-phase polarisation, 31 runs (40 atoms, 45 k-points, spin-polarised): 2.6 to 9.8 min each on 16 vCPUs, summing to 2.7 h.", "HSE06 single point (40 atoms, 12 k-points, spin-polarised): 73 s on 16 vCPUs (AMD EPYC).", "HSE06 DFPT permittivity and Born charges with their ground state (40 atoms, 12 k-points, spin-polarised): 50 min on 32 vCPUs (AMD EPYC).", "PBEsol+U single point, 3 runs (40 atoms, spin-polarised): from 15 s (24 k-points) to 38 s (96 k-points) on 16 vCPUs (AMD EPYC), summing to 84 s.", "PBEsol+U single point with band energies, 5 runs (40 atoms, spin-polarised): from 37 s (96 k-points, bands at 10 k-points) to 84 s (96 k-points, bands at 61 k-points) on 16 vCPUs (AMD EPYC), summing to 4.5 min.", "PBEsol+U DFPT permittivity and Born charges with their ground state, 2 runs (40 atoms, spin-polarised): 5.6 min (12 k-points) and 15 min (32 k-points, 128-point k-mesh for the field's response in a reduced basis) on 16 vCPUs (AMD EPYC).", "PBEsol+U relaxation (40 atoms, 24 k-points, spin-polarised, 5 steps): 23 s on 16 vCPUs (AMD EPYC).", "PBEsol+U DFPT Γ-point phonons, permittivity and Born charges with their ground state (40 atoms, 32 k-points, 128-point k-mesh for the field's response in a reduced basis, spin-polarised): 1.7 h on 16 vCPUs (AMD EPYC).", "Together these used 122 vCPU-hours."]}}